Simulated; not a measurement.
{"step": "SiF2I* → SiFI* + F*", "face": "Mo₃Si(110)", "about": "Part of a network of reactions for the thermal atomic layer deposition of Mo3Si on itself. The slab was cut from the crystal at rev-vdW-DF2's lattice (a = 4.891 Å), and is 6.7 Å thick, with its lowest 44% of atoms held and Si outermost. In rev-vdW-DF2 it had the lowest surface energy of 15 endings of 5 low-index faces that aren't polar, each in its smallest cell, at chemical potentials midway between those of the film's equilibria with its two neighbouring solids. In rev-vdW-DF2's tests of this slab with Cl, CO and an adatom, a finer k-mesh than the energies' moved an energy of adsorption by up to 0.008 eV (0.5%), a wider cell (where the site was the same) by 0.005 eV (0.3%), and more held layers by 0.05 eV (3.1%), where the percentages are of those energies' mean size.", "method": "Plane-wave PAW DFT in our DFT code. rev-vdW-DF2 made the structures and vibrations, from starts that learned potentials proposed, and r²SCAN+rVV10, optB88-vdW and RPBE are single points on those structures. optB88-vdW is close kin to rev-vdW-DF2, so their agreement shows little, and RPBE has no dispersion, so it binds large fragments too weakly. A star marks what is adsorbed. Each fragment is alone in its cell on a clean face, where a film that grows is crowded and rough. Energies are electronic, with no zero-point energy unless they say so. The slab is Mo48Si24, with its lowest 32 atoms held, in a cell of 1.35 nm² by 22.5 Å, with a dipole correction. Its k-mesh is 2×2 shifted for structures and 3×3 shifted for energies, which are extrapolated from a Gaussian smearing of 0.2 eV. Each energy had a search for lower electronic states. rev-vdW-DF2's also tested for a magnet, and the other methods have spin only where it found one. Wavenumbers are with the slab held still, so by the reduced mass the stretch of a bond to one of its atoms is too low, by up to about half where that atom is much the lighter. Reactants and products are each at their lowest found, and apart, from runs that aren't among those timed here. Atoms count as bonded within 1.22 times the sum of their covalent radii plus 0.1 Å, and hollows of different stacking aren't told apart.", "search": "The learned potential PET-MAD began 18 scans and 40 guesses with the bonds half made, and refined the lowest, which it also tried at 24 other places. Another learned potential climbed from 32 copies of the lowest tops. DFT tried 3 of the lowest paths, and a lower one may exist. Moves between sites and conformers are taken to be faster than the step. One calculator jumped between all these structures, which is the likely cause of any warning on its trajectory's energy.", "known_errors": ["Against 15 barriers of small molecules on Ru, Rh, Ir and NiAl, derived from measurements (three are those of functionals that match molecular beams, one of them RPBE), the mean absolute error was 0.41 eV (46% of the mean size) in rev-vdW-DF2, 0.50 (55%) in r²SCAN+rVV10, 0.35 (39%) in optB88-vdW and 0.16 (18%) in RPBE. On average rev-vdW-DF2 put the 7 from the gas 0.56 eV (77%) too low, the 5 splittings on the surface 0.29 eV (31%) too low and the 3 recombinations 0.28 eV (22%) too high. In rev-vdW-DF2, 29 differences between them of over 0.2 eV (0.87 on average) were 58% off, and 86% had the right sign. So rev-vdW-DF2 missed our pass mark (0.2 eV and 25%, with differences under 50% off and 85% right in sign). RPBE met it. Trends between faces are barely tested. No measured case had a halogen, a precursor or a large ligand, or was on Mo or a silicide.", "A random 162 steps were searched again on PET-MAD alone, about three times as hard and from another seed. In rev-vdW-DF2 its top was over 0.1 eV lower (about 14% of a typical barrier) in 24, and that much higher in 11. Only 10 of the lower ones were converged saddles that lead to the products, and those were at most 0.5 eV lower.", "As a test of the program alone, VASP made r²SCAN+rVV10 single points on the same structures for 1099 steps of smaller fragments without spin. Its barriers differed from our DFT code's by a mean 0.004 eV (0.6% of their mean size), and by at most 0.03."], "outcome": "The top is a saddle that was converged on DFT's forces, with a negative curvature along its mode. DFT relaxations from its two sides gave the structures before and after it. Those could stop at 0.05 eV/Å, so either may be a shelf and no true minimum.", "top_above_the_reactants_eV": {"rev-vdW-DF2": 0.8, "r²SCAN+rVV10": 0.88, "optB88-vdW": 0.85, "RPBE": 0.84, "range": "0.08 eV, 9% of their mean size (0.08 eV without RPBE)"}, "reaction_energy_eV": {"rev-vdW-DF2": 0.42, "r²SCAN+rVV10": 0.47, "optB88-vdW": 0.45, "RPBE": 0.38, "range": "0.09 eV, 21% of their mean size (0.05 eV without RPBE)", "signs": "agree"}, "rates": {"about": "By transition-state theory, at kT/h over the highest in free energy of the top and the two sides, with no tunnelling, diffusion or count of equivalent paths. Where two fragments meet, a constant is per site, and is to be multiplied by both coverages. The adsorbate's atoms vibrate harmonically on a rigid slab, with imaginary modes and those under 50 cm⁻¹ raised to that, which understates the entropy of what is loosely bound.", "°C": [200, 300, 400], "forward": {"rev-vdW-DF2_zero_point_change_to_the_top_eV": -0.03, "rev-vdW-DF2_prefactor_over_the_top_at_300_°C_per_s": "3.7e+12", "log10_rate_constant_per_s": {"rev-vdW-DF2": [4.3, 5.8, 6.8], "r²SCAN+rVV10": [3.5, 5.1, 6.2], "optB88-vdW": [3.8, 5.4, 6.5], "RPBE": [3.9, 5.5, 6.5], "range": [0.8, 0.7, 0.6], "range_without_RPBE": [0.8, 0.7, 0.6]}}, "backward": {"rev-vdW-DF2_zero_point_change_to_the_top_eV": -0.01, "rev-vdW-DF2_prefactor_over_the_top_at_300_°C_per_s": "3.2e+12", "log10_rate_constant_per_s": {"rev-vdW-DF2": [8.5, 9.2, 9.7], "r²SCAN+rVV10": [8.2, 9.0, 9.5], "optB88-vdW": [8.4, 9.1, 9.6], "RPBE": [7.7, 8.6, 9.2], "range": [0.8, 0.6, 0.5], "range_without_RPBE": [0.3, 0.2, 0.2]}}}, "in_rev-vdW-DF2": {"apart": {"SiF2I*": "Si to 1 Mo; I to 1 Mo", "F*": "F to 1 Si", "SiFI*": "Si to 1 Mo and 1 Si; I to 1 Mo"}, "along_the_path": {"before": {"eV_against_the_top_on_the_structures_mesh": -0.79, "parting_Si2–F3_Å": 1.61, "bonded": "Si to 1 Mo; I to 1 Mo"}, "top": {"eV_against_the_top_on_the_structures_mesh": 0.0, "parting_Si2–F3_Å": 2.4, "bonded": "Si to 1 Mo and 1 Si; F to 1 Si; I to 1 Mo"}, "after": {"eV_against_the_top_on_the_structures_mesh": -0.29, "parting_Si2–F3_Å": 3.42, "bonded": "Si to 1 Mo and 1 Si; F to 1 Si; I to 1 Mo"}}, "at_the_top": {"bonds_to_the_slab_Å": {"Si2–Mo(s)": [2.39], "Si2–Si(s)": [2.77], "F3–Si(s)": [1.71], "I4–Mo(s)": [3.02]}, "own_bonds_Å": {"F1–Si2": 1.61, "Si2–I4": 2.56}, "bader_charge_e": -0.82, "bader_charges_e": {"F1": -0.85, "Si2": 1.28, "F3": -0.88, "I4": -0.38}, "work_function_eV": {"clean": 4.7, "with_it": 4.86}, "d_band_centre_of_the_bonded_atoms_when_clean_eV": -0.28, "largest_move_of_a_slab_atom_Å": 0.15, "wavenumbers_cm-1": "93i 45 47 71 83 147 163 198 207 343 490 840", "structure_Å": "F1 0.00 0.00 3.25; Si2 0.04 -0.72 1.81; F3 2.44 -0.64 1.78; I4 0.32 -3.18 2.49; Mo(s) -0.22 -0.10 -0.48; Si(s) 2.22 -0.89 0.10; Mo(s) 0.63 -3.11 -0.51"}}, "run_times": ["a search for a fragment's poses with the learned potential PET-MAD (76 atoms): 530 s on 16 vCPUs (Intel Xeon).", "a search for a step's saddles with the learned potential PET-MAD (76 atoms): 653 s on 16 vCPUs (Intel Xeon).", "rev-vdW-DF2 search for a saddle and its ends in our DFT code, with the learned potential PET-MAD choosing the steps (76 atoms): 960 s on 16 vCPUs (Intel Xeon).", "rev-vdW-DF2 relaxation of a slab in our DFT code (72 atoms): 31 s on 16 vCPUs (AMD EPYC).", "rev-vdW-DF2 single point on a slab in our DFT code, with a search for lower electronic states, 3 runs (72 to 76 atoms): 19 to 271 s each on 16 vCPUs (AMD EPYC).", "r²SCAN+rVV10 single point on a slab in our DFT code, with a search for lower electronic states, 2 runs (72 to 76 atoms): 95 to 598 s each on 16 vCPUs (AMD EPYC, Intel Xeon).", "optB88-vdW single point on a slab in our DFT code, with a search for lower electronic states, 2 runs (72 to 76 atoms): 30 to 50 s each on 16 vCPUs (AMD EPYC).", "RPBE single point on a slab in our DFT code, with a search for lower electronic states, 2 runs (72 to 76 atoms): 39 to 49 s each on 16 vCPUs (AMD EPYC).", "searches for saddles and their ends with a learned potential, and not DFT (76 atoms): 6 s on one shared H100.", "rev-vdW-DF2 force constants of an adsorbate by finite differences in our DFT code (76 atoms): 698 s on 16 vCPUs (Intel Xeon)."]}